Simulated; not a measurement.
{"formula": "Ti3Ni2Rh", "space_group": "P2/m", "property": "relaxed structure and formation energy", "method": {"name": "r²SCAN", "program": "dft", "known_error": "On alloys and other crystals with few anions or none in our tests, it missed measured formation enthalpies by 0.05 eV per atom and volumes by 1.5% on average. Its competing phases and elements may have used any of our builds. Put on one zero, their energies agreed within 0.13 meV per atom in nine of ten, but about one magnetic run in fifty ended in another state."}, "notes": ["A learned potential took the relaxation's first steps, and DFT finished it. No distortion of lower symmetry was looked for, except any that an order of spins or orbitals brings, so the crystal may be unstable against one.", "The hull is built from a list of measured and predicted phases of these elements, in the same method. Most of those were relaxed by a learned potential and then loosely by DFT, which in a few left the potential's cell as it was.", "In our tests the cohesive energies of 22 transition metals missed by 0.4 eV per atom on average, and a compound carries its elements' errors in proportion.", "The states at the Fermi level are averaged over about 0.1 eV.", "A label such as Ti1 counts that element's sites, in the structure's order.", "The formation energy is relative to ω-Ti (lower in r²SCAN than its usual form), ferromagnetic fcc Ni and fcc Rh.", "Our list of phases has no other structure of this formula, so none was compared."], "structure": {"cell": {"a": 4.505, "b": 2.892, "c": 6.734, "beta": 109.14}, "sites": [["Ti", "1a", 0, 0, 0], ["Ti", "2m", 0.2943, 0, 0.6516], ["Ni", "2n", 0.2368, 0.5, 0.3273], ["Rh", "1e", 0.5, 0.5, 0]], "relaxed_in": "r²SCAN", "before_relaxation": {"source": "a calculated one from the Alexandria database", "space_group": "P2/m", "cell": {"a": 4.539, "b": 2.886, "c": 6.821, "beta": 108.72}, "sites": [["Ti", "1a", 0, 0, 0], ["Ti", "2m", 0.2916, 0, 0.6525], ["Ni", "2n", 0.2355, 0.5, 0.3287], ["Rh", "1e", 0.5, 0.5, 0]]}}, "values": {"formation_energy_eV_per_atom": -0.511, "energy_above_hull_meV_per_atom": 44, "cohesive_energy_eV_per_atom": 5.31, "band_gap_eV": 0.0, "states_at_fermi_level_per_eV_per_atom": 0.85, "unenhanced_sommerfeld_coefficient_mJ_per_K2_per_mol_of_atoms": 1.99, "density_g_per_cm3": 7.29, "volume_Å3_per_atom": 13.81, "magnetic_order": "none", "dimensions_of_bonding": 3, "is_polar": false, "nearest_neighbours_Å": {"Ti–Ni": 2.53, "Ti–Rh": 2.65}, "neighbours": {"Ti1": "4 Ni at 2.56 Å, 4 Rh at 2.68 Å and 6 Ti (2 at 2.89, 2 at 3.05 and 2 at 3.27 Å)", "Ti2": "6 Ni (2 at 2.53, 2 at 2.56 and 2 at 2.84 Å), 2 Rh at 2.65 Å and 6 Ti at 2.77 to 3.27 Å", "Ni": "8 Ti (2 at 2.53, 4 at 2.56 and 2 at 2.84 Å), 3 Ni (1 at 2.72 and 2 at 2.89 Å) and 1 Rh at 2.82 Å [distorted anticuboctahedron]", "Rh": "8 Ti (4 at 2.65 and 4 at 2.68 Å), 2 Ni at 2.82 Å and 2 Rh at 2.89 Å [distorted cuboctahedron]"}, "lowest_mixture_of_other_formulas": [{"formula": "Ti2Rh", "space_group": "I4/mmm", "share_of_atoms": 0.5, "formation_energy_eV_per_atom": -0.667, "structure_is_from": "the Materials Project"}, {"formula": "TiNi3", "space_group": "P6_3/mmc", "share_of_atoms": 0.333, "formation_energy_eV_per_atom": -0.465, "structure_is_from": "the Materials Project"}, {"formula": "TiNi", "space_group": "Cmcm", "share_of_atoms": 0.167, "formation_energy_eV_per_atom": -0.4, "structure_is_from": "the Materials Project"}], "energy_above_that_mixture_meV_per_atom": 44}, "notes_on_the_results": {"notes": ["No lower state came from starting with parallel or opposed spins."]}, "run_times": {"relaxation_and_ground_state": ["The learned potential PET-OMat, first guess at the structure, which DFT may not use (6 atoms): 10 s on 4 vCPUs (AMD EPYC).", "r²SCAN single point, 17 runs (6 atoms): from 8 s to 29 s (both of those: 378 k-points, spin-polarised, light settings) on 4 vCPUs (AMD EPYC), summing to 5.5 min.", "r²SCAN single point, 4 runs (12 atoms, spin-polarised, light settings): from 9 s (192 k-points) to 17 s (200 k-points) on 16 vCPUs (AMD EPYC), summing to 55 s.", "r²SCAN relaxation (6 atoms, 432 k-points, 6 steps): 11 s on 16 vCPUs (AMD EPYC).", "r²SCAN single point with band energies (6 atoms, 486 k-points, bands at 699 k-points): 11 s on 16 vCPUs (AMD EPYC).", "Together these used 43 vCPU-minutes."]}}